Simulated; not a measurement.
{"material": "amorphous Si₇₂Ca₁₇Al₁₁ oxynitride with 59% N", "nominal_atomic_percent": {"Al": 4.64, "Ca": 7.17, "N": 34.11, "O": 23.71, "Si": 30.37}, "how_its_cells_were_made": "The learned potential PET-MAD-S 1.6 cooled 6 melts of about 100 atoms (starting temperature 3700 to 4200 K) at 82 to 92 K/ps, with its pressure corrected to DFT's, to 45% of their starting temperature, and then to 300 K in a few ps. VASP, in r²SCAN+rVV10 without spin, then relaxed each glass's atoms and volume at 0 K. Springs kept the hot anions from pairing. So fast a quench leaves more disorder than a real glass has, and the composition may really crystallise or unmix.", "cell": "Number 5 of 6. One cell's values scatter about the glass's.", "atoms_in_the_cell": {"Al": 4, "Ca": 8, "N": 34, "O": 23, "Si": 30}, "structure": {"method": "A learned potential's quench, last relaxed in r²SCAN+rVV10 by our DFT code.", "cubic_cell_side_angstrom": 10.787, "positions_angstrom": {"Al": [[2.77, 5.62, 5.54], [1.12, 2.74, 0.02], [2.9, 9.14, 2.39], [6.36, 7.68, 7.3]], "Ca": [[9.11, 4.55, 10.21], [2.79, 4.76, 2.6], [3.72, 7.68, 10.01], [6.67, 2.68, 3.39], [4.4, 8.35, 5.03], [9.59, 1.59, 5.94], [1.23, 10.13, 8.26], [2.06, 0.45, 5.06]], "N": [[9.01, 5.42, 1.77], [4.29, 5.51, 1.0], [6.32, 1.61, 10.24], [1.76, 8.18, 3.51], [10.58, 9.94, 10.13], [6.07, 0.7, 2.21], [8.3, 10.01, 3.14], [8.27, 8.7, 9.55], [8.21, 7.76, 6.87], [6.44, 5.28, 3.02], [1.67, 1.0, 10.77], [0.15, 3.36, 1.56], [2.56, 3.81, 4.94], [3.56, 1.04, 8.61], [0.17, 3.81, 6.35], [8.47, 10.47, 6.33], [4.67, 3.98, 9.33], [1.09, 6.51, 5.74], [4.17, 0.64, 0.69], [5.84, 7.38, 9.01], [6.27, 1.06, 7.46], [6.37, 0.59, 4.79], [8.27, 7.28, 3.91], [10.41, 8.67, 7.69], [6.72, 7.05, 1.17], [4.13, 2.46, 3.16], [0.44, 1.91, 4.15], [3.93, 6.16, 4.24], [6.07, 9.4, 0.32], [5.76, 8.94, 3.29], [6.29, 6.43, 5.74], [0.09, 4.69, 3.95], [10.64, 0.43, 1.9], [10.27, 8.84, 4.96]], "O": [[2.82, 5.58, 9.46], [10.04, 8.25, 2.25], [4.02, 8.17, 1.48], [8.6, 0.69, 8.92], [3.98, 1.73, 5.97], [5.87, 9.28, 6.57], [0.78, 1.44, 7.16], [0.86, 6.18, 1.78], [2.14, 9.15, 5.93], [8.84, 1.86, 2.68], [9.44, 6.25, 9.01], [1.49, 9.05, 1.21], [0.29, 3.21, 9.25], [7.4, 3.21, 8.84], [2.88, 9.64, 9.75], [9.02, 5.5, 5.76], [3.32, 10.66, 3.15], [2.56, 3.63, 0.43], [8.3, 0.08, 0.56], [3.75, 5.64, 7.01], [6.64, 4.26, 0.4], [5.34, 3.88, 5.06], [2.44, 3.51, 7.82]], "Si": [[10.62, 5.36, 5.57], [4.59, 1.29, 7.44], [10.56, 2.02, 2.59], [7.23, 1.51, 8.81], [7.84, 6.31, 2.55], [10.51, 4.93, 2.28], [5.45, 5.53, 4.54], [8.94, 0.29, 2.03], [9.37, 9.09, 6.46], [0.9, 2.98, 7.72], [1.1, 8.14, 5.13], [3.48, 4.67, 8.23], [0.92, 3.39, 4.78], [3.62, 4.63, 10.58], [6.78, 8.15, 10.15], [9.0, 10.2, 9.96], [5.86, 0.33, 0.53], [6.61, 10.38, 3.46], [0.69, 10.53, 0.56], [6.8, 10.65, 6.23], [9.22, 8.66, 3.61], [6.11, 3.32, 9.94], [0.79, 7.8, 2.18], [5.89, 5.46, 1.35], [7.95, 6.71, 5.53], [5.63, 8.42, 1.72], [9.25, 7.71, 8.44], [4.29, 1.0, 2.36], [4.01, 2.94, 4.77], [3.14, 0.41, 10.13]]}}, "density": {"method": "The volume that VASP's r²SCAN+rVV10 gave after the learned potential's quench.", "known_error": "It was 4% from the measured density (root mean square) in 45 oxide glasses and dense films.", "g_per_cm3": 2.8}, "thermal_conductivity": {"method": "Calculated by the harmonic theory of Allen and Feldman, in r²SCAN+rVV10 without spin, by our plane-wave PAW DFT code. That relaxed the cell's atoms again at its volume, to 0.003 eV/Å, and found its force constants by perturbation theory, at 500 eV and Γ. They were interpolated to 4×4×4 wavevectors, with the long-ranged forces of the Born charges. A mode's diffusivity sums its couplings to the others by the heat flux, and we gave that sum's delta function a Gaussian's standard deviation of 1.6 meV, which is four spacings of the lower half of the modes. The modes have Bose–Einstein statistics, and the structure is frozen at every temperature. Anharmonicity, the long free paths of sound waves, any electrons' heat and a film's interfaces are left out.", "known_error": "It usually reads low, and it failed its check on films. For about 55 bulk oxide glasses at room temperature, it gave a median 0.8 of the measured value, and 0.65 to 1.1 for eight in ten. About a quarter of those were measured as diffusivities, which we multiplied by our own heat capacities. For 19 oxide and nitride films the median was 0.8 too, but that range was 0.5 to 1.6, and it predicted the changes between one laboratory's films no better than assuming none. In–Zn and In–Ga–Zn oxides read 0.45 to 0.75, and no oxide of Hf or Zr could be checked. Other temperatures are nearly unchecked, and the cold values can be much lower still, as Si₃N₄'s was at 100 K.", "at_300_k_w_per_m_k": 1.01, "along_x_y_and_z_at_300_k_w_per_m_k": [0.963, 0.952, 1.1], "by_temperature_w_per_m_k": {"100 K": 0.437, "150 K": 0.652, "200 K": 0.808, "250 K": 0.921, "300 K": 1.01, "400 K": 1.12, "500 K": 1.19, "600 K": 1.23}}, "dielectric_response": {"method": "Perturbation theory in r²SCAN+rVV10 by our DFT code, on a shifted 2×2×2 mesh, with the ions' part from the harmonic modes at Γ. One soft mode can dominate that part in a cell.", "known_error": "These weren't themselves checked against measurements. In 356 oxide cells both constants were a median 2% above those of a method in VASP, whose static constant erred by about 25% against measured oxides. That one was 1.6 to 1.8 times too high for five of nine films with much La or Zr, and only 0.4 to 0.6 of the four highest measured constants, those of Nb₂O₅, SrTa₂O₆, LaLuO₃ and a bismuth borate.", "electronic_dielectric_constant": 3.35, "static_dielectric_constant": 8.14, "mean_born_charges_e": {"Al": 2.71, "Ca": 2.42, "N": -2.29, "O": -1.94, "Si": 3.08}}, "run_times": ["r²SCAN+rVV10 relaxation, perturbation theory with a field and Allen–Feldman sums in our DFT code (99 atoms): 374 s on 16 vCPUs (AMD EPYC)."]}